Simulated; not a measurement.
{"formula": "La3ZnGaSe7", "space_group": "P6_3", "property": "point defect", "of": {"defect": "interstitial H"}, "method": {"name": "HSE06 supercell at one k-point, with the atoms held where r²SCAN+rVV10 left them after a search in PBEsol, and corrected for its size", "program": "VASP 6.6.1, with our DFT code for the band gap and the permittivities, and pydefect 0.10.1 for the correction", "known_error": "Hydrogen's levels were 0.09 eV from measured ones on average in eight semiconductors."}, "notes": ["Charges from +1 to −1 were calculated, in a supercell of 48 atoms whose images lie 10.6 Å apart. There, at one mean-value k-point, away from Γ, VASP relaxed eleven defect structures with PBEsol, and then, with r²SCAN+rVV10, the best at each charge that the defect held. A relaxation stops, often at its first step in the second functional, once it is predicted to gain under 4 meV more in the first or 8 meV in the second, and that gain is counted. One that runs out of steps may have up to 50 meV left. The size correction (after Kumagai and Oba) uses a static permittivity of 15.5 to 16.6 by axis.", "Only its likeliest places were calculated, so a lower one may have been missed. Only the nearest neighbours are listed, so longer bonds may be left out.", "The remaining notes are on the crystal's structure and ground state.", "The gap in r²SCAN+rVV10 is typically 20 to 30% too narrow, by our tests."], "caution": "Some of these results are doubtful; see the notes after them.", "structure": {"cell": {"a": 10.616, "c": 6.366}, "sites": [["La", "6c", 0.1458, 0.3744, 0], ["Zn", "2a", 0, 0, 0.4359], ["Ga", "2b", "1/3", "2/3", 0.5872], ["Se", "2b", "1/3", "2/3", 0.2146], ["Se", "6c", 0.0934, 0.5736, 0.7328], ["Se", "6c", 0.1007, 0.2547, 0.4677]], "relaxed_in": "r²SCAN+rVV10", "starting_structure": "a guess, made by putting other elements into another crystal's structure, and relaxing or resizing it with learned potentials"}, "values": {"host_band_gap_eV": 2.45, "stable_charges": null, "transition_levels": [{"charges": "+1/-1", "above_valence_band_eV": null, "below_conduction_band_eV": null}]}, "ground_state": {"method": "r²SCAN+rVV10", "program": "our DFT code", "energy_above_hull_meV_per_atom": 0, "magnetic_order": "none"}, "notes_on_the_results": {"notes": ["VASP then ran HSE06 on two of the defect's structures and on the perfect cell, with the atoms held. Those are the states that were stable in r²SCAN or might become so, and the hybrid hasn't tested any other charge. The valence-band top is the perfect cell's highest level, moved by r²SCAN's step from its k-point to the true top, and the gap of 2.5 eV is HSE06's by our DFT code.", "As the Fermi level rises through the gap, the defect's charge seems to go from +1 to −1. (+1/−1) isn't settled: at a charge of 0, the search for a trapped hole found only one that has at most a quarter of its orbital on any one atom, and whose depth this method can't give. Such a carrier can still be a small polaron that one atom shares with its neighbours. By r²SCAN or r²SCAN+rVV10, with the self-interaction taken out, most that we examined had over two thirds of their orbital on seven atoms. Whatever that state's energy, the charges +1 and −1 cross 1.10 eV above the valence-band top and 1.35 eV below the conduction-band bottom, so the acceptor level is at least that deep. The charge of +1 may not be stable at all, since the state at a charge of 0 may lie lower.", "Counting from the valence-band top, the study from r²SCAN+rVV10's energies, in the same gap, has (+1/−1) unsettled at 0.99 eV.", "At a charge of +1, it has 1 Se at 1.54 Å. At a charge of −1, it has 2 Zn at 1.61 to 1.64 Å.", "Much of the conduction-band bottom lies on La, whose 4f levels r²SCAN+rVV10 misplaces, so the defect's levels are less sure than usual.", "HSE06 often makes so wide a gap too narrow, by a few tenths of an eV or, in the widest, by over 2 eV, so levels may lie further from one edge or both than is given, and one just inside the true gap may be missed."]}, "run_times": {"this_property": ["Our DFT code, r²SCAN single point (24 atoms, 36 k-points): 31 s on 4 vCPUs (AMD EPYC).", "Our DFT code, r²SCAN single point (24 atoms, 96 k-points): 16 s on 16 vCPUs (AMD EPYC).", "Our DFT code, r²SCAN single point with band energies, 2 runs (24 atoms, 36 k-points): 29 s (bands at 37 k-points) and 53 s (bands at 55 k-points) on 16 vCPUs (AMD EPYC).", "Our DFT code, r²SCAN single point with band energies, 2 runs (24 atoms): 40 s (36 k-points, bands at 6 k-points) and 63 s (45 k-points, bands at 4 k-points) on 4 vCPUs.", "Our DFT code, HSE06 single point with band energies (24 atoms, 36 k-points, bands at 3 k-points): 8.3 min on 32 vCPUs (Intel Xeon).", "Our DFT code, r²SCAN DFPT Γ-point phonons, permittivity and Born charges with their ground state (24 atoms, 45 k-points, further k-points of its own for the field's response): 7.8 min on 16 vCPUs (Intel Xeon).", "pydefect, finite-size charge corrections, 18 runs: 2 to 3 s each on 4 vCPUs (AMD EPYC), summing to 43 s.", "Its runs, timed or not, include those on the perfect crystal, and the semilocal search for the defect's structures."]}}